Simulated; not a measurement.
{"material": "amorphous Zr₀.₆Si₀.₄O₂ on InGaAs₂", "family": "amorphous insulators on silicon, germanium and other cubic channels", "design": {"channel": "InGaAs2", "host": "Zr", "guest": "Si", "share": 0.4, "nitrogen": 0}, "what": "one cell of amorphous Zr₀.₆Si₀.₄O₂", "formula": "Zr21O70Si14", "method": "Quenched from the melt with the learned potential PET-MAD, which also gave the vibrations, and relaxed with its cell in r²SCAN (our DFT code). The gap with vibrations is from one snapshot, so its difference from the gap at rest is noisy. A gap is at Γ. It passes over one filled level for every 20 anions, and up to as many empty ones that are spread over fewer than ten atoms. The optical permittivity is from r²SCAN in VASP.", "check_against_measurements": {"summary": "This method failed its check, against internal photoemission from one group on 12 channels and photoemission from seven groups on silicon. Between channels, a change in the insulator's conduction edge over the channel's valence edge was 0.68 eV off (root mean square), where 0.5 was allowed and predicting no change gives 0.70. A change of insulator was 0.69 eV off for electrons, against 0.64, and 0.87 for holes, against 0.92. Without silica, both were about twice as far off as predicting no change. Against internal photoemission, the conduction edges of insulators other than silica lay 0.5 eV too low on silicon, on average, and 0.5 eV too high on germanium. Barriers for holes were 0.7 eV too high on average, and Al₂O₃'s and HfO₂'s on silicon 0.9 to 2.3 eV too high. Nine of the alloy channels weren't compared, SiGe among them. The channel's gap, which the barrier for electrons subtracts, is unchecked, as are the density, the permittivity and the bonds.", "properties": {}}, "caveats": ["By our own rule, a cell is partly crystallised if its cations' strongest Bragg peak is over half a perfect crystal's. Glassy ones have 0.15 to 0.4 of it, and some lie between.", "The hybrid's gaps of these glasses can miss those of real films by about 2 eV either way. Silica's is 9.9 eV against a measured 8.9 (Afanas'ev and Stesmans, 2000)."], "quench_ps": 13.8, "partly_crystallised": false, "density_g_cm3": 3.734, "optical_permittivity_zz": 3.221, "gap_ev": {"r2scan": 4.438, "hse06": 5.555, "dielectric_dependent_pbe0": 6.921, "dielectric_dependent_pbe0_with_vibrations": 6.838}, "cations": {"Si": {"anions_around": 4.0, "median_bond_angstrom": 1.623}, "Zr": {"anions_around": 6.0, "median_bond_angstrom": 2.112}}, "largest_force_left_ev_angstrom": 0.045, "structure_from_learned_potential": {"lattice_angstrom": [[11.593, 0.0, 0.0], [0.0, 11.593, 0.0], [0.0, 0.0, 11.593]], "sites_fractional": [["Si", 0.7999, 0.7415, 0.9022], ["O", 0.6613, 0.0625, 0.7415], ["O", 0.4703, 0.3164, 0.8787], ["Si", 0.6002, 0.7644, 0.6164], ["O", 0.4321, 0.9256, 0.4097], ["O", 0.803, 0.4672, 0.5743], ["O", 0.2818, 0.5355, 0.9447], ["O", 0.079, 0.1376, 0.641], ["O", 0.9155, 0.6261, 0.2065], ["O", 0.1853, 0.7729, 0.1609], ["O", 0.4134, 0.9808, 0.8155], ["O", 0.9975, 0.8923, 0.1711], ["O", 0.8426, 0.3744, 0.2949], ["O", 0.3568, 0.7257, 0.3434], ["Zr", 0.1052, 0.2838, 0.7282], ["Si", 0.4024, 0.7953, 0.4543], ["Zr", 0.0463, 0.6452, 0.7482], ["O", 0.9149, 0.3211, 0.7056], ["Si", 0.8292, 0.3318, 0.5968], ["Zr", 0.5932, 0.2452, 0.7882], ["O", 0.2311, 0.6865, 0.7623], ["Si", 0.0101, 0.2016, 0.1626], ["Zr", 0.7245, 0.1683, 0.0529], ["O", 0.3513, 0.6117, 0.1444], ["O", 0.2255, 0.2063, 0.8181], ["O", 0.5715, 0.2907, 0.4133], ["O", 0.7418, 0.851, 0.8318], ["Zr", 0.2667, 0.0562, 0.8902], ["O", 0.8747, 0.7896, 0.0144], ["O", 0.0276, 0.4188, 0.4108], ["O", 0.6736, 0.6475, 0.6387], ["O", 0.5881, 0.2483, 0.1439], ["Zr", 0.718, 0.0309, 0.5757], ["Si", 0.0262, 0.7121, 0.4904], ["O", 0.7051, 0.2605, 0.605], ["Zr", 0.8292, 0.9398, 0.1401], ["O", 0.2224, 0.0066, 0.3296], ["O", 0.5792, 0.4522, 0.5704], ["O", 0.353, 0.119, 0.0228], ["Zr", 0.3417, 0.8328, 0.732], ["Si", 0.1258, 0.47, 0.496], ["O", 0.1109, 0.722, 0.3824], ["Si", 0.2433, 0.6655, 0.9019], ["Zr", 0.8594, 0.4568, 0.1464], ["Zr", 0.7875, 0.6805, 0.3139], ["Zr", 0.1637, 0.9632, 0.1644], ["O", 0.4966, 0.2489, 0.6393], ["Zr", 0.8352, 0.0187, 0.8272], ["O", 0.1215, 0.1289, 0.1305], ["O", 0.1609, 0.3841, 0.597], ["Zr", 0.5778, 0.9493, 0.8745], ["Zr", 0.4104, 0.7884, 0.1051], ["Si", 0.5766, 0.3143, 0.5477], ["Zr", 0.4498, 0.2508, 0.0319], ["O", 0.9307, 0.5004, 0.983], ["O", 0.033, 0.3072, 0.897], ["O", 0.519, 0.885, 0.0107], ["O", 0.7527, 0.9939, 0.9874], ["O", 0.6823, 0.0791, 0.4236], ["O", 0.5835, 0.1341, 0.9389], ["O", 0.6882, 0.5869, 0.4168], ["O", 0.5155, 0.7346, 0.5088], ["O", 0.7048, 0.0639, 0.1945], ["O", 0.224, 0.5155, 0.41], ["O", 0.6964, 0.6595, 0.953], ["O", 0.8737, 0.0126, 0.6464], ["O", 0.3423, 0.7559, 0.9354], ["O", 0.4308, 0.1148, 0.2948], ["Zr", 0.0537, 0.9755, 0.6687], ["O", 0.3591, 0.9287, 0.1885], ["O", 0.3187, 0.8115, 0.5663], ["O", 0.524, 0.808, 0.7285], ["O", 0.7814, 0.339, 0.042], ["O", 0.0612, 0.5871, 0.5629], ["O", 0.7603, 0.8336, 0.2511], ["O", 0.8956, 0.7112, 0.4443], ["O", 0.1063, 0.6826, 0.9353], ["O", 0.193, 0.9465, 0.9964], ["O", 0.0393, 0.7964, 0.6051], ["O", 0.8985, 0.1277, 0.1149], ["O", 0.3484, 0.3845, 0.0897], ["O", 0.1166, 0.5583, 0.1358], ["O", 0.2102, 0.9428, 0.7426], ["Si", 0.3592, 0.9978, 0.3137], ["Zr", 0.8559, 0.3563, 0.8792], ["O", 0.8882, 0.2635, 0.4909], ["O", 0.815, 0.1823, 0.8831], ["O", 0.0853, 0.4938, 0.8023], ["O", 0.8917, 0.6796, 0.8136], ["Si", 0.9418, 0.3158, 0.3736], ["O", 0.0142, 0.3388, 0.1214], ["Zr", 0.5924, 0.1601, 0.3022], ["Si", 0.6218, 0.6143, 0.0655], ["Zr", 0.0293, 0.7176, 0.1012], ["Si", 0.6847, 0.5413, 0.5471], ["O", 0.9973, 0.9756, 0.8293], ["O", 0.7027, 0.3758, 0.8083], ["O", 0.6806, 0.8687, 0.5737], ["O", 0.5163, 0.5313, 0.0154], ["Si", 0.381, 0.5123, 0.0515], ["O", 0.0, 0.2109, 0.3038], ["O", 0.7106, 0.5536, 0.1561], ["Zr", 0.2236, 0.6313, 0.2813], ["Zr", 0.0941, 0.4462, 0.9883], ["O", 0.5608, 0.713, 0.1416]]}, "structure_after_r2scan": {"lattice_angstrom": [[11.716, 0.294, -0.04], [0.294, 11.274, -0.327], [-0.04, -0.327, 11.563]], "sites_fractional": [["Si", 0.7969, 0.7313, 0.8959], ["O", 0.6539, 0.0632, 0.7353], ["O", 0.4684, 0.3304, 0.8762], ["Si", 0.5963, 0.7733, 0.6253], ["O", 0.4087, 0.9356, 0.4412], ["O", 0.8048, 0.4652, 0.5471], ["O", 0.2938, 0.5312, 0.9403], ["O", 0.0941, 0.1231, 0.6617], ["O", 0.9238, 0.6241, 0.2136], ["O", 0.161, 0.7622, 0.1823], ["O", 0.396, 0.9992, 0.8341], ["O", 0.9959, 0.8997, 0.155], ["O", 0.854, 0.3586, 0.2793], ["O", 0.342, 0.7186, 0.3753], ["Zr", 0.1011, 0.2853, 0.7307], ["Si", 0.3838, 0.8029, 0.4812], ["Zr", 0.0518, 0.6325, 0.7478], ["O", 0.9171, 0.3314, 0.6913], ["Si", 0.8371, 0.3294, 0.5773], ["Zr", 0.598, 0.2586, 0.7872], ["O", 0.2297, 0.6739, 0.7529], ["Si", 0.0129, 0.1846, 0.1336], ["Zr", 0.7239, 0.1835, 0.0503], ["O", 0.353, 0.6391, 0.1389], ["O", 0.2066, 0.2497, 0.878], ["O", 0.577, 0.2969, 0.4062], ["O", 0.7389, 0.8442, 0.8292], ["Zr", 0.2446, 0.0724, 0.9336], ["O", 0.8674, 0.779, 0.0127], ["O", 0.0404, 0.3917, 0.3941], ["O", 0.6768, 0.6543, 0.6414], ["O", 0.5846, 0.257, 0.1454], ["Zr", 0.7193, 0.0328, 0.5709], ["Si", 0.0211, 0.7002, 0.496], ["O", 0.717, 0.259, 0.5897], ["Zr", 0.8298, 0.9403, 0.1303], ["O", 0.2169, 0.0291, 0.3301], ["O", 0.5848, 0.4627, 0.5646], ["O", 0.3562, 0.1336, 0.041], ["Zr", 0.3371, 0.843, 0.7546], ["Si", 0.1295, 0.4495, 0.4865], ["O", 0.1083, 0.7144, 0.3943], ["Si", 0.2491, 0.6578, 0.891], ["Zr", 0.8738, 0.4576, 0.1439], ["Zr", 0.7855, 0.6893, 0.3129], ["Zr", 0.1655, 0.9461, 0.1789], ["O", 0.5111, 0.2562, 0.6322], ["Zr", 0.8228, 0.0196, 0.8256], ["O", 0.1219, 0.1034, 0.0843], ["O", 0.1597, 0.3647, 0.5897], ["Zr", 0.569, 0.9652, 0.8727], ["Zr", 0.4138, 0.8113, 0.0839], ["Si", 0.5866, 0.3204, 0.5424], ["Zr", 0.4523, 0.2646, 0.0289], ["O", 0.9432, 0.5019, 0.9869], ["O", 0.003, 0.2949, 0.8841], ["O", 0.5209, 0.9173, 0.0177], ["O", 0.7439, 0.0015, 0.982], ["O", 0.6716, 0.0674, 0.4183], ["O", 0.5811, 0.1483, 0.9373], ["O", 0.6821, 0.6046, 0.4132], ["O", 0.4979, 0.7386, 0.5324], ["O", 0.7235, 0.0829, 0.1942], ["O", 0.2243, 0.4991, 0.4049], ["O", 0.7006, 0.644, 0.9436], ["O", 0.8757, 0.0107, 0.6466], ["O", 0.3541, 0.7451, 0.9151], ["O", 0.4327, 0.1065, 0.301], ["Zr", 0.052, 0.9622, 0.6877], ["O", 0.357, 0.9008, 0.2234], ["O", 0.2966, 0.8299, 0.5891], ["O", 0.5232, 0.8267, 0.7401], ["O", 0.779, 0.3552, 0.0343], ["O", 0.0556, 0.5688, 0.5576], ["O", 0.767, 0.8444, 0.25], ["O", 0.8924, 0.711, 0.4491], ["O", 0.1151, 0.6908, 0.93], ["O", 0.2528, 0.9216, 0.0304], ["O", 0.0358, 0.7822, 0.6191], ["O", 0.8995, 0.1266, 0.0808], ["O", 0.3539, 0.4023, 0.1036], ["O", 0.1247, 0.5421, 0.1183], ["O", 0.1952, 0.9424, 0.7905], ["Si", 0.3539, 0.0013, 0.3317], ["Zr", 0.8455, 0.3749, 0.8702], ["O", 0.8995, 0.2476, 0.4735], ["O", 0.7887, 0.1964, 0.8664], ["O", 0.0969, 0.4768, 0.8061], ["O", 0.8936, 0.6611, 0.8102], ["Si", 0.9518, 0.2926, 0.3554], ["O", 0.0256, 0.325, 0.1109], ["Zr", 0.5904, 0.1568, 0.2977], ["Si", 0.6287, 0.6157, 0.0614], ["Zr", 0.0261, 0.6992, 0.0938], ["Si", 0.6863, 0.5493, 0.538], ["O", 0.9816, 0.9672, 0.8415], ["O", 0.6951, 0.3965, 0.7939], ["O", 0.6717, 0.8713, 0.5715], ["O", 0.5241, 0.5267, 0.0233], ["Si", 0.3867, 0.5252, 0.0532], ["O", 0.0076, 0.1808, 0.2758], ["O", 0.7214, 0.5666, 0.157], ["Zr", 0.229, 0.6279, 0.2894], ["Zr", 0.1105, 0.4132, 0.9807], ["O", 0.5653, 0.7298, 0.1238]]}, "run_times": ["r²SCAN and HSE06 on the channel's crystal in our DFT code (8 atoms): 279 s on 16 vCPUs (AMD EPYC).", "melt, quench and vibrations of the glass with PET-MAD, 6 runs (105 atoms): 1,181 to 1,304 s each on 4 vCPUs (Intel Xeon).", "r²SCAN relaxation of the glass in our DFT code, 6 runs (105 atoms): 92 to 478 s each on 16 vCPUs (AMD EPYC, Intel Xeon).", "levels of the glass in our DFT code, once with HSE06 and twice with dielectric-dependent PBE0, 6 runs (105 atoms): 206 to 408 s each on 16 vCPUs (AMD EPYC, Intel Xeon).", "melt and quench of the insulator on the channel with PET-MAD, 10 runs (250 atoms): 950 to 1,869 s each on 16 vCPUs (AMD EPYC, Intel Xeon).", "r²SCAN relaxation of the stack in our DFT code, 10 runs (250 atoms): 314 to 780 s each on 16 vCPUs (AMD EPYC, Intel Xeon)."]}